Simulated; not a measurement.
{"material": "amorphous SiO₂/largely crystalline HfO₂ with an oxide layer of 50% Be and 50% Ge", "family": "dipole layers between amorphous silica and largely crystalline hafnia", "design": {"dopant": "Be", "codopant": "Ge", "share": 50}, "added_cations_1e14_per_cm2": {"Be": 3.63, "Ge": 3.63}, "method": "Learned potentials made this structure. NEP89 quenched the two films, and PET-MAD relaxed them, and then, with every mass set to 25 u, melted the middle of the stack at 5000 K, held it at 3200 K for 4.5 ps, cooled it to 1400 K in 9 ps and then to 100 K, and relaxed it. r²SCAN at 500 eV (PAW, Γ point, dipole correction) then relaxed it for up to 12 steps, towards 0.12 eV/Å. Atoms tagged 0 stayed where the potentials put them, and those tagged 2 moved as one body. The undoped stacks' and crystalline oxides' values were calculated beforehand in the DFT code, with the same PAW files. A threshold shift is the vacuum step of a blank, which is the same stack with a layer of HfO₂, less this stack's.", "check_against_measurements": "This method missed its check: for six elements, differences between mean shifts were 0.32 V off, where 0.25 was allowed and predicting no change gives 0.44. That supports a large change's direction, and not its size. The other quantities are unchecked. No measured shift was compared for Be. No measured shift was compared for Ge.", "limits": "There is no silicon channel, gate metal or fixed charge, and the layer was put at the interface by hand. The potentials have no explicit long-range electrostatics. PET-MAD's energies favour large dipoles more than r²SCAN's do, so it probably exaggerates differences between layers. The slab's free faces can set its gap. The melt's height is fixed by an assumed volume for each oxide, which the added thickness mostly repeats.", "note": "This is one small glass. Its step scatters from glass to glass by 0.6 to 1.2 V, depending on the layer, so only the mean of many is a prediction. A state's shares are as the DFT code divides it among the atoms, and another division would give other shares.", "zero_of_the_shifts": "The blank only adds HfO₂ to HfO₂, which should shift nothing, yet its vacuum step lies 0.26 ± 0.05 V from that of the stack with no layer, for an unknown cause. So the zero of these shifts is unsure by about that much, and those from the blank were mostly more negative than the measured ones.", "threshold_shift_of_all_cells_V": {"mean": 0.158, "standard_error": 0.072, "cells": 126, "mean_from_the_stack_with_no_layer": 0.423}, "r2SCAN": {"vacuum_step_hafnia_less_silica_eV": -1.977, "slab_gap_eV": 4.04, "highest_filled_state_shares": {"Si": 0.02, "O": 0.94, "Hf": 0.0, "Be": 0.03, "Ge": 0.0}, "lowest_empty_state_shares": {"Si": 0.0, "O": 0.41, "Hf": 0.56, "Be": 0.01, "Ge": 0.02}, "threshold_shift_V": 0.06, "largest_force_left_eV_per_angstrom": 0.05, "dopants": {"Be": {"effective_coordination_number": 2.67, "oxygen_bond_angstrom": 1.525, "share_of_its_oxygens_on_Si": 0.55, "share_of_its_oxygens_on_Hf": 0.73}, "Ge": {"effective_coordination_number": 3.97, "oxygen_bond_angstrom": 1.753, "share_of_its_oxygens_on_Si": 0.14, "share_of_its_oxygens_on_Hf": 0.71}}, "Si_O_Si_bridges": 42, "oxygens_on_one_Si": 12, "O_O_bonds": 0}, "structure_from_the_learned_potentials": {"cell_angstrom": [10.5, 10.5, 28.0], "elements": "Si Si O O Si O Si O O O O O Si O O O Si O O O O Si O O Si O O O O O Si O O O O O O Si O O Si O O O Si O O O O O O Si O Si O O O Si O Si Si O Si Si Si Si Si O Si O Si O O O O Hf O Hf O O Hf O O Hf Hf Hf O Hf Hf O Hf O O O O O O O O Hf Hf O O O Hf Hf O Hf O O O O O Hf O O Hf Hf O O O Hf O O O O O Hf O O O Hf Hf O O O O Hf Hf Hf O O O O O O O O Be O O Be O Be O Ge Be Ge O O Ge O O Ge", "tags": "11101100101010010100111100111001100011101110011100100000011110100000011022212222111112112111122221212221221222112112221111211121112221221121212111111111111111111111", "positions_angstrom": [[8.544, 8.652, 10.984], [0.557, 5.468, 10.716], [1.245, 6.858, 10.263], [8.092, 8.083, 7.575], [0.248, 2.921, 8.883], [9.038, 8.097, 12.428], [3.524, 4.917, 7.6], [3.116, 3.634, 6.656], [2.056, 9.628, 10.128], [4.098, 6.416, 5.109], [4.625, 4.128, 11.105], [0.769, 2.7, 5.68], [4.954, 9.026, 14.427], [2.774, 8.664, 6.079], [2.64, 6.227, 7.242], [7.715, 1.369, 9.439], [5.498, 5.743, 5.741], [0.606, 4.359, 9.513], [1.29, 6.825, 5.153], [4.812, 10.078, 5.673], [5.417, 8.954, 12.894], [5.286, 5.619, 11.42], [4.084, 3.491, 14.264], [3.312, 1.605, 10.191], [6.309, 0.128, 5.867], [5.06, 5.32, 7.248], [6.937, 8.591, 10.861], [4.622, 7.112, 11.154], [3.4, 4.24, 9.056], [6.863, 2.955, 7.31], [2.055, 2.389, 6.636], [5.369, 2.365, 9.16], [5.597, 5.556, 13.026], [10.346, 6.828, 7.494], [1.585, 2.335, 8.194], [8.13, 5.674, 8.588], [5.511, 10.412, 15.074], [7.898, 3.073, 12.389], [9.891, 3.951, 16.463], [6.619, 6.899, 5.685], [8.883, 1.166, 10.534], [10.213, 1.902, 9.996], [9.257, 7.843, 9.778], [3.594, 10.123, 8.108], [2.75, 7.057, 5.848], [9.428, 5.643, 10.928], [6.671, 5.861, 10.631], [10.104, 1.131, 15.924], [6.418, 1.572, 5.108], [9.166, 7.465, 5.253], [8.584, 1.658, 12.062], [3.431, 10.082, 6.502], [10.021, 4.987, 5.742], [7.791, 7.989, 5.968], [2.642, 0.963, 6.138], [6.151, 4.342, 5.134], [6.517, 0.387, 7.452], [5.378, 8.59, 11.325], [4.63, 9.757, 10.491], [3.371, 10.474, 9.724], [4.13, 3.049, 9.921], [9.66, 3.036, 7.663], [8.056, 5.179, 10.201], [9.029, 7.041, 8.414], [10.364, 6.546, 5.883], [6.956, 3.012, 5.677], [6.589, 1.735, 8.338], [8.534, 3.008, 5.281], [9.867, 3.431, 6.088], [1.233, 4.973, 12.07], [9.635, 7.597, 13.838], [7.341, 9.453, 5.414], [5.866, 7.376, 22.886], [8.258, 9.125, 20.879], [3.058, 0.375, 22.834], [5.47, 3.683, 17.269], [5.537, 2.126, 21.075], [9.675, 0.372, 21.364], [5.865, 0.376, 22.886], [3.008, 9.127, 20.877], [1.946, 7.809, 15.503], [7.875, 3.698, 10.851], [1.559, 7.519, 19.003], [2.997, 1.96, 18.779], [7.485, 5.666, 18.905], [7.009, 9.125, 22.464], [5.573, 5.628, 17.859], [7.973, 2.138, 18.784], [4.424, 7.376, 21.36], [3.472, 4.424, 16.736], [5.751, 0.406, 16.977], [9.317, 3.776, 19.097], [6.692, 3.727, 18.972], [5.537, 5.625, 21.074], [3.008, 2.127, 20.877], [0.616, 0.372, 22.89], [3.008, 5.629, 20.877], [1.365, 2.174, 17.46], [8.306, 3.876, 22.838], [5.3, 7.576, 17.391], [1.761, 5.623, 22.464], [5.865, 3.877, 22.888], [0.286, 9.124, 21.076], [6.754, 7.582, 18.956], [7.01, 5.625, 22.465], [1.761, 2.123, 22.464], [8.518, 3.94, 13.612], [7.01, 2.124, 22.465], [0.616, 3.874, 22.892], [3.056, 3.875, 22.832], [4.452, 9.395, 17.411], [4.132, 7.437, 19.251], [8.258, 2.127, 20.88], [8.64, 5.163, 15.253], [7.103, 9.04, 16.877], [3.058, 7.376, 22.836], [9.673, 7.373, 21.365], [4.424, 3.876, 21.36], [4.154, 0.406, 19.317], [6.893, 0.319, 18.789], [3.945, 3.822, 19.142], [2.936, 5.669, 18.558], [0.286, 5.623, 21.078], [4.366, 1.913, 17.22], [2.172, 5.851, 14.478], [6.95, 2.152, 16.992], [0.285, 2.124, 21.079], [0.36, 0.177, 17.565], [0.405, 6.718, 16.514], [1.69, 0.29, 19.067], [0.617, 7.373, 22.889], [1.762, 9.122, 22.463], [9.673, 3.873, 21.365], [3.317, 7.003, 16.928], [8.307, 7.376, 22.839], [8.307, 0.374, 22.837], [9.425, 0.572, 19.064], [8.03, 9.149, 18.755], [4.425, 0.377, 21.361], [2.927, 9.141, 18.75], [5.536, 9.126, 21.074], [9.295, 7.122, 19.224], [8.258, 5.628, 20.879], [6.496, 4.418, 15.44], [8.196, 5.752, 17.114], [0.409, 8.426, 14.313], [1.489, 3.256, 14.753], [5.74, 7.8, 15.287], [0.988, 5.477, 13.436], [1.183, 4.875, 18.42], [1.732, 9.314, 16.943], [10.351, 4.278, 18.058], [9.158, 10.109, 10.76], [7.245, 8.189, 15.574], [3.387, 8.762, 14.555], [0.465, 2.626, 15.986], [1.61, 8.244, 10.168], [0.095, 7.396, 18.044], [10.074, 6.001, 13.911], [9.737, 8.959, 17.632], [2.84, 4.353, 15.117], [8.35, 7.378, 14.876], [6.371, 2.79, 12.908], [5.686, 4.043, 13.896]]}, "structure_after_r2SCAN": {"cell_angstrom": [10.5, 10.5, 28.0], "elements": "Si Si O O Si O Si O O O O O Si O O O Si O O O O Si O O Si O O O O O Si O O O O O O Si O O Si O O O Si O O O O O O Si O Si O O O Si O Si Si O Si Si Si Si Si O Si O Si O O O O Hf O Hf O O Hf O O Hf Hf Hf O Hf Hf O Hf O O O O O O O O Hf Hf O O O Hf Hf O Hf O O O O O Hf O O Hf Hf O O O Hf O O O O O Hf O O O Hf Hf O O O O Hf Hf Hf O O O O O O O O Be O O Be O Be O Ge Be Ge O O Ge O O Ge", "tags": "11101100101010010100111100111001100011101110011100100000011110100000011022212222111112112111122221212221221222112112221111211121112221221121212111111111111111111111", "positions_angstrom": [[8.453, 8.678, 10.904], [0.54, 5.447, 10.682], [1.23, 6.853, 10.301], [8.092, 8.083, 7.575], [0.245, 2.921, 8.874], [8.791, 8.085, 12.367], [3.524, 4.917, 7.6], [3.116, 3.634, 6.656], [1.97, 9.652, 10.08], [4.098, 6.416, 5.109], [4.632, 4.114, 11.055], [0.769, 2.7, 5.68], [4.709, 8.876, 14.266], [2.774, 8.664, 6.079], [2.64, 6.227, 7.242], [7.708, 1.379, 9.438], [5.498, 5.743, 5.741], [0.602, 4.378, 9.454], [1.29, 6.825, 5.153], [4.812, 10.078, 5.673], [5.35, 8.791, 12.799], [5.243, 5.625, 11.348], [3.909, 3.439, 14.176], [3.266, 1.613, 10.173], [6.309, 0.128, 5.867], [5.06, 5.32, 7.248], [6.854, 8.654, 10.685], [4.577, 7.085, 10.968], [3.384, 4.242, 9.05], [6.863, 2.955, 7.31], [2.055, 2.389, 6.636], [5.34, 2.335, 9.139], [5.42, 5.57, 12.977], [10.346, 6.828, 7.494], [1.585, 2.335, 8.194], [8.13, 5.674, 8.588], [5.17, 10.285, 14.933], [7.789, 3.042, 12.34], [9.636, 3.835, 16.34], [6.619, 6.899, 5.685], [8.873, 1.172, 10.527], [10.205, 1.923, 10.01], [9.253, 7.844, 9.775], [3.594, 10.123, 8.108], [2.75, 7.057, 5.848], [9.418, 5.627, 10.907], [6.699, 5.878, 10.7], [9.827, 1.028, 15.755], [6.418, 1.572, 5.108], [9.166, 7.465, 5.253], [8.513, 1.641, 12.049], [3.431, 10.082, 6.502], [10.021, 4.987, 5.742], [7.791, 7.989, 5.968], [2.642, 0.963, 6.138], [6.151, 4.342, 5.134], [6.517, 0.387, 7.452], [5.315, 8.56, 11.202], [4.534, 9.772, 10.495], [3.301, 10.484, 9.7], [4.106, 3.031, 9.891], [9.66, 3.036, 7.663], [8.046, 5.174, 10.192], [9.029, 7.041, 8.414], [10.364, 6.546, 5.883], [6.956, 3.012, 5.677], [6.589, 1.735, 8.338], [8.534, 3.008, 5.281], [9.867, 3.431, 6.088], [1.157, 4.874, 12.032], [9.4, 7.568, 13.752], [7.341, 9.453, 5.414], [5.452, 7.261, 22.752], [7.844, 9.01, 20.745], [2.644, 0.26, 22.7], [5.18, 3.585, 17.081], [5.123, 2.01, 20.942], [9.261, 0.257, 21.231], [5.452, 0.261, 22.753], [2.595, 9.011, 20.743], [1.683, 7.727, 15.371], [7.833, 3.684, 10.814], [1.211, 7.41, 18.846], [2.664, 1.862, 18.633], [7.127, 5.562, 18.771], [6.596, 9.01, 22.33], [5.257, 5.516, 17.715], [7.617, 2.021, 18.641], [4.01, 7.26, 21.226], [3.167, 4.314, 16.622], [5.442, 0.302, 16.82], [8.978, 3.642, 18.965], [6.338, 3.603, 18.814], [5.123, 5.51, 20.94], [2.594, 2.011, 20.744], [0.202, 0.257, 22.756], [2.594, 5.514, 20.744], [1.07, 2.064, 17.299], [7.892, 3.761, 22.705], [4.97, 7.462, 17.254], [1.348, 5.507, 22.331], [5.452, 3.761, 22.754], [-0.127, 9.009, 20.943], [6.414, 7.493, 18.798], [6.597, 5.51, 22.331], [1.347, 2.008, 22.331], [8.387, 3.892, 13.58], [6.597, 2.009, 22.331], [0.202, 3.758, 22.759], [2.643, 3.76, 22.699], [4.157, 9.29, 17.308], [3.775, 7.317, 19.124], [7.844, 2.011, 20.746], [8.461, 5.138, 15.173], [6.835, 8.988, 16.724], [2.644, 7.261, 22.702], [9.26, 7.258, 21.231], [4.011, 3.761, 21.227], [3.78, 0.296, 19.188], [6.536, 0.214, 18.657], [3.569, 3.722, 19.039], [2.585, 5.558, 18.439], [-0.128, 5.508, 20.944], [4.072, 1.818, 17.108], [1.932, 5.769, 14.399], [6.656, 2.033, 16.824], [-0.128, 2.009, 20.946], [0.039, 0.064, 17.408], [0.063, 6.611, 16.341], [1.332, 0.186, 18.917], [0.204, 7.258, 22.756], [1.349, 9.007, 22.33], [9.26, 3.758, 21.232], [2.997, 6.907, 16.808], [7.893, 7.26, 22.705], [7.893, 0.259, 22.703], [9.062, 0.448, 18.906], [7.706, 9.058, 18.601], [4.012, 0.262, 21.228], [2.586, 9.037, 18.607], [5.122, 9.011, 20.94], [8.942, 7.011, 19.098], [7.844, 5.512, 20.746], [6.288, 4.355, 15.334], [7.924, 5.648, 17.025], [0.156, 8.421, 14.232], [1.248, 3.159, 14.604], [5.472, 7.681, 15.185], [0.778, 5.424, 13.345], [0.825, 4.789, 18.286], [1.452, 9.233, 16.789], [10.021, 4.139, 17.928], [9.138, 10.11, 10.734], [6.972, 8.096, 15.456], [3.142, 8.578, 14.338], [0.195, 2.518, 15.811], [1.542, 8.258, 10.175], [-0.255, 7.239, 17.901], [9.875, 5.988, 13.778], [9.446, 8.836, 17.517], [2.595, 4.253, 14.981], [8.117, 7.324, 14.786], [6.244, 2.774, 12.817], [5.502, 4.018, 13.774]]}, "run_times": ["melt and quench of 2 cells with the learned potential PET-MAD, 64 runs (164 atoms): 3,076 to 6,267 s each on 4 vCPUs (AMD EPYC).", "r²SCAN relaxation, 128 runs (164 atoms): 103 to 547 s each on 16 vCPUs (AMD EPYC, Intel Xeon).", "HSE06 single point, 4 runs (164 atoms): 415 to 1,285 s each on 16 vCPUs (AMD EPYC, Intel Xeon)."]}